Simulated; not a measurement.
{"formula": "Tl2SrUF8", "space_group": "Pmmm", "property": "refractive index and optical absorption", "method": {"name": "r²SCAN+U by independent particles, moved to HSE06's gap, without excitons, local fields, phonons or spin–orbit coupling", "program": "dft", "known_error": "We have no test on magnets, and in our tests on 54 other crystals with direct gaps over 1.2 eV, it missed the refractive index measured below the gap by 3% on average."}, "notes": ["In a magnet one shift for all transitions is crude, and those within an ion's own shell, which colour many such crystals, are missing. With Tl and uranium, spin–orbit coupling could lower the edge by anything from almost nothing to about 1.2 eV, and no value from this spectrum is corrected for that. If p, d or f levels of Tl and uranium form a band edge, spin–orbit coupling mixes them, which can brighten a weak or forbidden transition, though not one that parity forbids, and can shrink the spread between polarisations. r²SCAN+U misplaces the f levels of uranium, so the transitions from or to them are unreliable.", "Spin–orbit coupling, which is left out, splits a partly filled f shell, and may change the gap and this spectrum markedly.", "The onsets share the error of HSE06's gap. We have no test on such magnets, and in our tests on four magnetic dioxides of actinides HSE06 missed the measured gap by 0.3 eV on average.", "The remaining notes are on the crystal's structure and ground state.", "The ground state's moments on uranium are the spins alone, without the orbital moments that spin–orbit coupling brings. The real moments on uranium, and their order, may be quite different, or they may vanish.", "In our tests on UO₂, CeO₂ and CeF₃, the gap in r²SCAN+U was about 1 to 3 eV too narrow (against the measured gaps in Chen and Kaltsoyannis, J. Phys. Chem. C 126, 11426, 2022; Lukens et al., Chemical Science, 2023; and Itoh et al., Journal of Luminescence, 2009).", "With spin–orbit coupling a gap in r²SCAN+U is usually too narrow, so it needn't be nearer the real one than the gap without.", "r²SCAN+U can choose the wrong magnetic order, or give one to a crystal that really has none."], "caution": "The crystal's structure or ground state is in some doubt; see the notes after the results.", "values": {"refractive_index_at_long_wavelengths": 1.66, "electronic_permittivity": 2.75, "refractive_index_at_589_nm": 1.68, "refractive_index_at_589_nm_by_polarisation": {"along a": 1.68, "along b": 1.67, "along c": 1.69}, "birefringence_at_long_wavelengths": 0.022, "birefringence_at_589_nm": 0.026, "abbe_number": 44, "onset_of_direct_absorption_at_1_per_μm_eV": 4.86, "onset_above_band_gap_eV": 1.33, "onset_of_direct_absorption_at_10_per_μm_eV": 6.11, "direct_absorption_at_589_nm_per_μm": 0, "efficiency_of_an_ideal_solar_cell_0.5_μm_thick_by_direct_absorption_percent": 0.0}, "structure": {"cell": {"a": 4.049, "b": 6.616, "c": 8.106}, "sites": [["Tl", "2q", 0, 0, 0.2374], ["Sr", "1f", 0.5, 0.5, 0], ["U", "1h", 0.5, 0.5, 0.5], ["F", "2m", 0, 0.2811, 0], ["F", "2n", 0, 0.3139, 0.5], ["F", "4v", 0.5, 0.3004, 0.2782]], "relaxed_in": "r²SCAN+U (U = 1 eV on uranium)", "starting_structure": "a calculated one from the Alexandria database"}, "ground_state": {"method": "r²SCAN+U", "program": "dft", "energy_above_hull_meV_per_atom": 32, "magnetic_order": "antiferromagnetic", "kind_of_order_is_decided_in_this_method": false}, "notes_on_the_results": {"notes": ["Every transition is moved up by 1.57 eV, which makes the least direct gap 3.54 eV, as in HSE06. That is also its band gap, to within 0.02 eV.", "The transition across r²SCAN+U's least direct gap is forbidden or nearly so: its Kane energy 2|p|²/m is under 0.01 eV. No transition at that point up to 3.0 eV higher has a mean Kane energy of 1 eV.", "Direct absorption that is under 1 per μm, but can still matter in a thick piece, begins at the least direct gap of 3.54 eV.", "Some polarisation reaches 1 per μm at 4.85 eV, and at 5.04 eV all of them do, a spread of 0.19 eV. By axis, it is first reached at 4.85 eV along a, 5.04 eV along b and 5.02 eV along c. In between, the strongest absorption falls back to 0.62 per μm, at 4.98 eV.", "Up to 11 eV, the mean ε₂, smoothed by 0.1 eV, has peaks of 2.2 at 7.2 eV, 3.2 at 9.8 eV and 2.7 at 10.4 eV.", "The remaining notes are on the crystal's structure and ground state.", "The magnetic order is undecided, since the lowest states are too close to rank with confidence.", "The gap depends on the order: in r²SCAN+U and on the same k-points, another state, with a net moment of 2.0 μB per formula unit, has a gap that is 0.19 eV narrower."]}, "run_times": {"this_property": ["HSE06 single point, 2 runs (24 atoms, 16 k-points, spin-polarised): 9.1 to 12 min each on 16 vCPUs (Intel Xeon).", "PBEsol+U single point, 2 runs (24 atoms, 8 k-points, spin-polarised): 7 to 8 s each on 4 vCPUs (AMD EPYC).", "PBEsol+U search for the lowest filling of the orbitals (24 atoms, 8 k-points, spin-polarised, light settings): 38 s on 4 vCPUs (AMD EPYC).", "r²SCAN+U single point with independent-particle optics, 2 runs (24 atoms, 96 k-points, spin-polarised): 75 s (1 k-point for the optics, 71 empty bands) and 15 min (120 empty bands, k·p interpolation between the k-points) on 16 vCPUs (Intel Xeon).", "Together these used 10 vCPU-hours."]}}